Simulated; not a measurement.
{"formula": "Ti(SO4)2", "space_group": "R3", "property": "dielectric response", "method": {"name": "r²SCAN perturbation theory, at 0 K", "program": "dft", "known_error": "In our tests against measurements, in r²SCAN, electronic permittivities under 5, in transition metals' compounds, were typically 10% off (4 crystals), and static ones under 20 were 4% off (85, mostly measured at room temperature)."}, "notes": ["The indices and the reflectance, at normal incidence, hold well below the gap and above the vibrations, and the polarisability is by Clausius and Mossotti's relation. A single permittivity is a mean over directions, and the single index and the reflectance follow from the mean electronic permittivity. The principal indices are listed lowest first, and the birefringence is their spread.", "Tensors have x along a and y in the plane of a and b, and a Born tensor is that of the atom at its site's listed position, with a row for each direction of the field. An element's sites are numbered in the structure's order.", "The listed frequencies are harmonic, at Γ and transverse, with each degenerate set given once. Stability away from Γ wasn't calculated.", "The static permittivity is for a cell that keeps its shape, so it leaves out any part from a piezoelectric strain.", "The remaining notes are on the crystal's structure and ground state.", "The gap in r²SCAN is typically 20 to 30% too narrow, by our tests."], "caution": "The crystal's structure or ground state is in some doubt; see the notes after the results.", "structure": {"cell": {"a": 8.34, "c": 22.113}, "sites": [["Ti", "3a", 0, 0, 0], ["Ti", "3a", 0, 0, 0.2105], ["Ti", "3a", 0, 0, 0.4967], ["S", "9b", 0.0109, 0.2835, 0.1045], ["S", "9b", 0.0491, 0.6706, 0.272], ["O", "9b", 0.0066, 0.1866, 0.4425], ["O", "9b", 0.0214, 0.8193, 0.5482], ["O", "9b", 0.052, 0.2055, 0.1595], ["O", "9b", 0.0753, 0.2178, 0.0513], ["O", "9b", 0.082, 0.5091, 0.4341], ["O", "9b", 0.1571, 0.7031, 0.9234], ["O", "9b", 0.1773, 0.7477, 0.3201], ["O", "9b", 0.1847, 0.7375, 0.6179]], "relaxed_in": "r²SCAN", "starting_structure": "a calculated one from the Materials Project"}, "values": {"static_permittivity": 15.3, "electronic_permittivity": 3.47, "ionic_permittivity": 11.8, "refractive_index": 1.86, "principal_refractive_indices": [1.849, 1.868, 1.868], "birefringence": 0.019, "reflectance_below_the_gap": 0.091, "electronic_polarisability_Å3_per_formula_unit": 15.9, "static_permittivity_tensor": [[15.2, 0, 0], [0, 15.2, 0], [0, 0, 15.5]], "electronic_permittivity_tensor": [[3.49, 0, 0], [0, 3.49, 0], [0, 0, 3.42]], "born_charges_e": [{"site": "Ti1", "mean": 6.34, "tensor": [[5.92, -0.84, 0], [0.84, 5.92, 0], [0, 0, 7.17]]}, {"site": "Ti2", "mean": 5.84, "tensor": [[5.98, -0.67, 0], [0.67, 5.98, 0], [0, 0, 5.56]]}, {"site": "Ti3", "mean": 6.31, "tensor": [[6.57, -0.68, 0], [0.68, 6.57, 0], [0, 0, 5.78]]}, {"site": "S1", "mean": 4.59, "tensor": [[2.81, 0.17, 0.15], [-1.09, 5.95, 0.14], [-0.02, 1.4, 5.0]]}, {"site": "S2", "mean": 4.84, "tensor": [[5.13, 0.28, -1.67], [-0.8, 5.27, -0.84], [-0.38, -2.2, 4.12]]}, {"site": "O1", "mean": -2.3, "tensor": [[-2.75, 2.15, -1.04], [1.49, -2.54, 0.89], [-0.97, 1.21, -1.6]]}, {"site": "O2", "mean": -2.24, "tensor": [[-1.47, 0.83, -1.18], [0.98, -2.76, 2.13], [-0.91, 1.26, -2.48]]}, {"site": "O3", "mean": -2.01, "tensor": [[-0.99, 0.41, -0.53], [0.82, -2.5, 1.58], [-0.74, 1.09, -2.55]]}, {"site": "O4", "mean": -2.13, "tensor": [[-1.0, 0.36, 0.45], [0.8, -2.35, -1.49], [1.02, -1.72, -3.05]]}, {"site": "O5", "mean": -1.09, "tensor": [[-1.11, -0.1, -0.02], [0.14, -1.16, 0.03], [-0.16, 0.18, -0.99]]}, {"site": "O6", "mean": -2.22, "tensor": [[-4.09, -0.44, 1.29], [-0.23, -1.04, -0.09], [1.74, -0.04, -1.54]]}, {"site": "O7", "mean": -1.17, "tensor": [[-1.17, -0.19, 0.05], [-0.01, -1.16, -0.04], [-0.14, 0.11, -1.18]]}, {"site": "O8", "mean": -2.42, "tensor": [[-4.3, 0.3, -1.56], [0.22, -1.06, 0.23], [-2.4, 0.17, -1.9]]}], "infrared_active_frequencies_cm-1": [52, 81, 83, 102, 107, 116, 123, 133, 134, 155, 163, 172, 179, 191, 194, 222, 222, 243, 246, 260, 267, 272, 287, 289, 310, 337, 371, 372, 410, 420, 432, 433, 444, 453, 459, 477, 569, 582, 587, 588, 598, 608, 617, 626, 644, 644, 665, 674, 906, 914, 915, 934, 941, 946, 1018, 1026, 1035, 1064, 1171, 1174, 1347, 1361, 1367, 1384], "permittivity_that_each_adds": [0.03, 0.0, 0.07, 0.0, 0.01, 0.0, 0.06, 0.03, 0.02, 0.23, 0.17, 0.0, 0.1, 0.95, 0.31, 0.45, 1.6, 0.45, 0.08, 1.97, 0.29, 0.03, 0.77, 0.53, 1.69, 0.0, 0.1, 0.21, 0.08, 0.0, 0.06, 0.01, 0.0, 0.01, 0.01, 0.04, 0.04, 0.0, 0.0, 0.04, 0.01, 0.0, 0.02, 0.02, 0.03, 0.0, 0.01, 0.0, 0.1, 0.6, 0.35, 0.11, 0.01, 0.03, 0.0, 0.02, 0.01, 0.0, 0.0, 0.01, 0.0, 0.01, 0.03, 0.0], "other_optical_frequencies_cm-1": [], "highest_polar_longitudinal_frequency_cm-1": 1387}, "ground_state": {"method": "r²SCAN", "program": "dft", "energy_above_hull_meV_per_atom": 13, "magnetic_order": "none"}, "notes_on_the_results": {"notes": ["Of the 11.8 that the ions add to the mean permittivity, 1.97 comes from the vibration at 260 cm⁻¹ (kinetic energy 55% Ti and 41% O), 1.69 from that at 310 cm⁻¹ (51% O and 45% Ti) and 1.60 from that at 222 cm⁻¹ (73% O and 20% Ti). The lowest vibration that adds 0.1 or more is at 155 cm⁻¹ (64% O and 28% S), and adds 0.23. The polar vibrations' mean frequency, weighted by what each adds and taken over inverse squares, is 246 cm⁻¹. That leaves out those under 83 cm⁻¹, which together add only 0.03.", "The lowest optical vibration's kinetic energy is 93% O, and the highest one's 59% O and 41% S.", "The remaining notes are on the crystal's structure and ground state.", "The crystal lies 13 meV per atom above another structure of this formula, one from our own calculations in space group P-3."]}, "run_times": {"this_property": ["r²SCAN DFPT Γ-point phonons, permittivity and Born charges with their ground state (33 atoms, 50 k-points, further k-points of its own for the field's response): 3.7 min on 16 vCPUs (Intel Xeon)."]}}